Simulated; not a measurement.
{"formula": "Ni2B", "space_group": "Fm-3m", "property": "relaxed structure and formation energy", "method": {"name": "r²SCAN", "program": "dft", "known_error": "On alloys and other crystals with few anions or none in our tests, it missed measured formation enthalpies by 0.05 eV per atom and volumes by 1.5% on average. Its competing phases and elements may have used any of our builds. Put on one zero, their energies agreed within 0.13 meV per atom in nine of ten, but about one magnetic run in fifty ended in another state."}, "notes": ["A learned potential took the relaxation's first steps, and DFT finished it. No distortion of lower symmetry was looked for, except any that an order of spins or orbitals brings, so the crystal may be unstable against one.", "The hull is built from a list of measured and predicted phases of these elements, in the same method. Most of those were relaxed by a learned potential and then loosely by DFT, which in a few left the potential's cell as it was.", "In our tests the cohesive energies of 22 transition metals missed by 0.4 eV per atom on average, and a compound carries its elements' errors in proportion.", "The states at the Fermi level are averaged over about 0.1 eV.", "The formation energy is relative to ferromagnetic fcc Ni and α-rhombohedral B."], "structure": {"cell": {"a": 4.816}, "sites": [["Ni", "8c", 0.25, 0.25, 0.25], ["B", "4a", 0, 0, 0]], "relaxed_in": "r²SCAN", "before_relaxation": {"source": "a calculated one from the Alexandria database", "space_group": "Fm-3m", "cell": {"a": 4.862}, "sites": [["Ni", "8c", 0.25, 0.25, 0.25], ["B", "4a", 0, 0, 0]]}}, "values": {"formation_energy_eV_per_atom": -0.25, "energy_above_hull_meV_per_atom": 38, "cohesive_energy_eV_per_atom": 5.42, "band_gap_eV": 0.0, "states_at_fermi_level_per_eV_per_atom": 0.4, "unenhanced_sommerfeld_coefficient_mJ_per_K2_per_mol_of_atoms": 0.94, "density_g_per_cm3": 7.62, "volume_Å3_per_atom": 9.31, "magnetic_order": "none", "dimensions_of_bonding": 3, "is_polar": false, "nearest_neighbours_Å": {"Ni–B": 2.09}, "neighbours": {"Ni": "4 B at 2.09 Å and 6 Ni at 2.41 Å [NiB₄ tetrahedron]", "B": "8 Ni at 2.09 Å [BNi₈ cube]"}, "lowest_mixture_of_other_formulas": [{"formula": "Ni5B2", "space_group": "C2/c", "share_of_atoms": 0.667, "formation_energy_eV_per_atom": -0.261, "structure_is_by_analogy": true}, {"formula": "Ni4B3", "space_group": "Pnma", "share_of_atoms": 0.333, "formation_energy_eV_per_atom": -0.283, "structure_is_from": "the Materials Project"}], "energy_above_that_mixture_meV_per_atom": 18}, "measured": ["Measured on Ni2B (I4/mcm): band gap 0 eV (metallic, no gap).", "Measured on Ni2B (I4/mcm): density 7.9 g/cm³ (298 K).", "Measured on Ni2B (CuAl2 type, I4/mcm): density 7.9 g/cm³.", "Measured on Ni2B (tetragonal, I4/mcm): formation enthalpy -63.8 kJ/mol (298 K).", "Measured on Ni2B (tetragonal, I4/mcm): formation enthalpy -63.8 kJ/mol, or -0.22 eV/atom (298 K).", "Measured on Ni2B (I4/mcm): volume 8.82 Å³/atom (diffraction)."], "notes_on_the_results": {"notes": ["The crystal lies 38 meV per atom above another structure of this formula, a measured one (COD 1511265) in space group I4/mcm. That structure has a formation energy of −0.288 eV per atom and 8.5 Å³ per atom, and is listed with 6 atoms in its primitive cell. On its own mesh of k-points, that structure's gap is zero in r²SCAN.", "No lower state came from starting with parallel spins."]}, "run_times": {"relaxation_and_ground_state": ["The learned potential PET-OMat, first guess at the structure, which DFT may not use (3 atoms): 8 s on 4 vCPUs (AMD EPYC).", "r²SCAN single point, 4 runs (3 atoms): from 4 s (10×10×10 k-mesh, light settings) to 6 s (10×10×10 k-mesh, spin-polarised, light settings) on 4 vCPUs, summing to 20 s.", "r²SCAN relaxation, 2 runs (3 atoms, 5 steps): 6 s (11×11×11 k-mesh) and 13 s (20×20×20 k-mesh) on 4 vCPUs (AMD EPYC).", "r²SCAN single point with band energies (3 atoms, 12×12×12 k-mesh, bands at 232 k-points): 6 s on 4 vCPUs (AMD EPYC).", "Together these used 3.5 vCPU-minutes."]}}